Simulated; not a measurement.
{"material": "amorphous Al₈₄Nb₁₆ oxide", "nominal_atomic_percent": {"Al": 31.58, "Nb": 6.02, "O": 62.41}, "how_its_cells_were_made": "The learned potential PET-MAD-S 1.6 cooled 6 melts of about 101 atoms (starting temperature 3200 to 3600 K) at 70 to 78 K/ps, with its pressure corrected to DFT's, to 45% of their starting temperature, and then to 300 K in a few ps. VASP, in r²SCAN+rVV10 without spin, then relaxed each glass's atoms and volume at 0 K. Springs kept the hot anions from pairing. So fast a quench leaves more disorder than a real glass has, and the composition may really crystallise or unmix.", "cell": "Number 4 of 6. One cell's values scatter about the glass's.", "atoms_in_the_cell": {"Al": 32, "Nb": 6, "O": 63}, "structure": {"method": "A learned potential's quench, last relaxed in r²SCAN+rVV10 by our DFT code.", "cubic_cell_side_angstrom": 10.266, "positions_angstrom": {"Al": [[1.65, 3.28, 0.7], [7.43, 8.76, 1.68], [0.34, 5.18, 2.66], [6.68, 1.19, 8.92], [2.53, 4.87, 8.2], [10.26, 9.87, 4.5], [1.93, 9.79, 7.11], [2.41, 3.54, 3.43], [7.86, 1.64, 3.97], [10.12, 5.6, 9.82], [8.58, 9.32, 7.14], [2.49, 0.88, 4.12], [3.78, 8.22, 5.19], [1.18, 8.55, 9.81], [7.12, 1.31, 1.4], [0.41, 1.13, 8.74], [8.34, 4.85, 5.02], [3.97, 1.77, 1.4], [5.18, 3.43, 7.41], [7.44, 3.83, 9.7], [4.3, 5.22, 5.27], [6.17, 7.39, 3.85], [5.95, 6.77, 10.14], [0.28, 2.29, 5.64], [3.85, 7.89, 8.14], [5.03, 9.85, 3.19], [9.53, 4.04, 7.42], [8.03, 6.03, 1.92], [5.06, 9.66, 0.19], [3.52, 1.79, 8.7], [9.04, 7.5, 4.44], [1.82, 8.18, 2.66]], "Nb": [[5.95, 4.04, 2.75], [10.1, 0.91, 1.51], [6.8, 6.35, 7.15], [5.48, 0.41, 6.01], [1.24, 5.91, 5.79], [2.9, 6.06, 0.72]], "O": [[1.47, 0.01, 5.45], [9.07, 5.58, 3.54], [1.86, 2.46, 4.85], [6.5, 2.94, 8.41], [0.86, 3.5, 2.31], [1.53, 4.75, 9.92], [8.89, 9.05, 5.39], [3.72, 3.58, 8.43], [2.99, 5.04, 6.42], [0.2, 7.22, 9.47], [9.03, 4.41, 9.11], [4.92, 0.81, 9.35], [4.52, 6.75, 4.47], [2.98, 2.0, 2.76], [6.39, 5.81, 2.93], [7.29, 3.51, 3.99], [2.22, 7.49, 5.85], [7.15, 4.47, 1.12], [4.3, 4.09, 3.85], [8.61, 1.95, 2.28], [9.44, 1.24, 4.71], [9.82, 3.9, 5.52], [5.6, 2.48, 1.58], [0.97, 0.37, 2.94], [7.74, 1.98, 10.13], [0.32, 8.26, 3.67], [6.82, 1.42, 5.42], [4.29, 0.08, 1.59], [5.59, 4.61, 6.25], [7.08, 0.06, 7.6], [5.72, 8.43, 2.37], [3.05, 4.33, 1.56], [2.9, 2.13, 0.1], [8.97, 9.74, 1.67], [0.54, 10.15, 10.18], [7.28, 6.55, 5.17], [7.85, 7.75, 7.64], [2.09, 1.06, 8.04], [5.62, 8.96, 4.85], [9.62, 5.58, 1.22], [6.46, 5.54, 8.96], [3.8, 9.33, 6.68], [3.2, 6.34, 8.98], [1.65, 6.41, 2.23], [4.68, 6.23, 0.97], [5.06, 7.09, 7.07], [7.42, 7.24, 0.68], [10.16, 9.94, 7.7], [4.59, 1.75, 7.03], [4.3, 0.76, 4.5], [0.82, 5.04, 7.55], [8.02, 4.79, 6.81], [0.31, 2.23, 0.03], [6.7, 0.56, 3.01], [9.8, 6.58, 5.76], [5.04, 8.21, 9.5], [2.34, 8.2, 0.9], [7.94, 7.75, 3.08], [6.76, 10.02, 0.47], [3.13, 8.99, 3.64], [1.6, 5.05, 4.16], [2.3, 8.71, 8.47], [10.12, 2.34, 7.44]]}}, "density": {"method": "The volume that VASP's r²SCAN+rVV10 gave after the learned potential's quench.", "known_error": "It was 4% from the measured density (root mean square) in 45 oxide glasses and dense films.", "g_per_cm3": 3.73}, "thermal_conductivity": {"method": "Calculated by the harmonic theory of Allen and Feldman, in r²SCAN+rVV10 without spin, by our plane-wave PAW DFT code. That relaxed the cell's atoms again at its volume, to 0.003 eV/Å, and found its force constants by perturbation theory, at 500 eV and Γ. They were interpolated to 4×4×4 wavevectors, with the long-ranged forces of the Born charges. A mode's diffusivity sums its couplings to the others by the heat flux, and we gave that sum's delta function a Gaussian's standard deviation of 1.5 meV, which is four spacings of the lower half of the modes. The modes have Bose–Einstein statistics, and the structure is frozen at every temperature. Anharmonicity, the long free paths of sound waves, any electrons' heat and a film's interfaces are left out.", "known_error": "It usually reads low, and it failed its check on films. For about 55 bulk oxide glasses at room temperature, it gave a median 0.8 of the measured value, and 0.65 to 1.1 for eight in ten. About a quarter of those were measured as diffusivities, which we multiplied by our own heat capacities. For 19 oxide and nitride films the median was 0.8 too, but that range was 0.5 to 1.6, and it predicted the changes between one laboratory's films no better than assuming none. In–Zn and In–Ga–Zn oxides read 0.45 to 0.75, and no oxide of Hf or Zr could be checked. Other temperatures are nearly unchecked, and the cold values can be much lower still, as Si₃N₄'s was at 100 K.", "at_300_k_w_per_m_k": 1.36, "along_x_y_and_z_at_300_k_w_per_m_k": [1.32, 1.36, 1.39], "by_temperature_w_per_m_k": {"100 K": 0.515, "150 K": 0.816, "200 K": 1.05, "250 K": 1.23, "300 K": 1.36, "400 K": 1.52, "500 K": 1.62, "600 K": 1.68}}, "dielectric_response": {"method": "Perturbation theory in r²SCAN+rVV10 by our DFT code, on a shifted 2×2×2 mesh, with the ions' part from the harmonic modes at Γ. One soft mode can dominate that part in a cell.", "known_error": "These weren't themselves checked against measurements. In 356 oxide cells both constants were a median 2% above those of a method in VASP, whose static constant erred by about 25% against measured oxides. That one was 1.6 to 1.8 times too high for five of nine films with much La or Zr, and only 0.4 to 0.6 of the four highest measured constants, those of Nb₂O₅, SrTa₂O₆, LaLuO₃ and a bismuth borate.", "electronic_dielectric_constant": 3.32, "static_dielectric_constant": 12.9, "mean_born_charges_e": {"Al": 2.97, "Nb": 5.09, "O": -1.99}}, "run_times": ["r²SCAN+rVV10 relaxation, perturbation theory with a field and Allen–Feldman sums in our DFT code (101 atoms): 394 s on 16 vCPUs (AMD EPYC)."]}